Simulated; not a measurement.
{"material": "amorphous Al₆₈Ti₁₉Ba₁₃ oxide", "nominal_atomic_percent": {"Al": 26.88, "Ba": 5.14, "O": 60.47, "Ti": 7.51}, "how_its_cells_were_made": "The learned potential PET-MAD-S 1.6 cooled 6 melts of about 98 atoms (starting temperature 3000 to 3700 K) at 65 to 80 K/ps, with its pressure corrected to DFT's, to 45% of their starting temperature, and then to 300 K in a few ps. VASP, in r²SCAN+rVV10 without spin, then relaxed each glass's atoms and volume at 0 K. Springs kept the hot anions from pairing. So fast a quench leaves more disorder than a real glass has, and the composition may really crystallise or unmix.", "cell": "Number 2 of 6. One cell's values scatter about the glass's.", "atoms_in_the_cell": {"Al": 26, "Ba": 5, "O": 60, "Ti": 8}, "structure": {"method": "A learned potential's quench, last relaxed in r²SCAN+rVV10 by our DFT code.", "cubic_cell_side_angstrom": 10.708, "positions_angstrom": {"Al": [[1.97, 4.94, 5.65], [8.99, 0.18, 10.2], [6.25, 0.82, 8.97], [8.1, 9.79, 7.46], [9.26, 7.21, 1.01], [8.35, 10.07, 2.19], [10.13, 4.19, 1.75], [2.29, 3.85, 1.22], [1.22, 6.52, 0.3], [5.09, 8.6, 3.1], [2.78, 4.36, 8.91], [6.3, 5.76, 1.85], [0.06, 7.45, 4.78], [5.39, 1.79, 6.14], [2.44, 6.45, 3.14], [7.99, 7.6, 3.41], [2.44, 8.67, 9.09], [0.43, 1.64, 0.16], [1.16, 2.72, 3.79], [10.17, 1.47, 7.57], [4.86, 6.97, 8.65], [2.24, 2.04, 6.66], [7.07, 8.63, 10.05], [3.08, 1.15, 9.48], [4.29, 8.13, 0.7], [1.11, 6.3, 7.82]], "Ba": [[3.09, 9.41, 6.07], [1.17, 9.64, 1.99], [8.29, 3.32, 4.93], [4.48, 1.3, 2.65], [8.96, 4.19, 9.15]], "O": [[10.23, 1.48, 9.35], [2.04, 1.03, 0.22], [7.08, 9.29, 6.03], [8.73, 8.08, 7.33], [10.56, 3.82, 3.39], [0.04, 7.92, 0.05], [6.12, 5.19, 0.22], [9.02, 7.2, 4.79], [9.36, 9.77, 8.92], [2.23, 4.96, 7.34], [10.33, 5.76, 1.01], [8.6, 3.51, 1.3], [5.73, 4.85, 3.26], [8.33, 7.37, 10.14], [7.62, 5.28, 6.48], [2.96, 5.22, 4.25], [2.82, 10.3, 8.73], [7.92, 6.41, 2.1], [1.67, 3.21, 5.43], [5.58, 3.52, 6.09], [6.95, 9.08, 3.03], [0.46, 9.16, 5.11], [9.29, 8.49, 2.31], [8.84, 10.5, 4.02], [5.82, 2.79, 1.01], [4.17, 9.48, 1.8], [1.63, 5.61, 9.55], [0.91, 6.38, 5.91], [3.7, 1.32, 6.03], [5.4, 7.97, 10.06], [7.34, 0.9, 2.3], [2.47, 2.88, 2.64], [7.84, 9.76, 0.47], [6.81, 9.81, 8.76], [0.99, 8.08, 8.27], [7.64, 1.41, 10.01], [0.66, 1.03, 3.92], [9.92, 0.56, 1.0], [5.03, 9.89, 4.34], [9.63, 3.01, 7.05], [4.8, 1.44, 9.7], [6.43, 1.13, 7.31], [10.11, 6.19, 8.3], [0.61, 3.32, 0.7], [6.43, 3.67, 8.72], [6.48, 7.11, 4.54], [5.27, 7.2, 1.86], [4.69, 5.85, 6.18], [0.89, 0.89, 6.66], [4.46, 5.19, 8.79], [2.27, 5.64, 1.55], [2.54, 2.55, 8.37], [3.77, 7.51, 3.82], [0.96, 7.29, 3.28], [3.38, 3.73, 10.56], [3.49, 7.76, 8.03], [6.34, 1.39, 4.7], [6.34, 6.9, 7.74], [2.64, 7.93, 0.05], [9.15, 0.3, 6.64]], "Ti": [[5.95, 4.8, 7.24], [5.31, 3.83, 10.17], [6.84, 10.35, 4.6], [10.36, 0.04, 5.12], [7.46, 2.13, 1.05], [9.87, 7.88, 8.93], [4.86, 5.95, 4.45], [7.51, 7.14, 6.27]]}}, "density": {"method": "The volume that VASP's r²SCAN+rVV10 gave after the learned potential's quench.", "known_error": "It was 4% from the measured density (root mean square) in 45 oxide glasses and dense films.", "g_per_cm3": 3.69}, "thermal_conductivity": {"method": "Calculated by the harmonic theory of Allen and Feldman, in r²SCAN+rVV10 without spin, by our plane-wave PAW DFT code. That relaxed the cell's atoms again at its volume, to 0.003 eV/Å, and found its force constants by perturbation theory, at 500 eV and Γ. They were interpolated to 4×4×4 wavevectors, with the long-ranged forces of the Born charges. A mode's diffusivity sums its couplings to the others by the heat flux, and we gave that sum's delta function a Gaussian's standard deviation of 1.4 meV, which is four spacings of the lower half of the modes. The modes have Bose–Einstein statistics, and the structure is frozen at every temperature. Anharmonicity, the long free paths of sound waves, any electrons' heat and a film's interfaces are left out.", "known_error": "It usually reads low, and it failed its check on films. For about 55 bulk oxide glasses at room temperature, it gave a median 0.8 of the measured value, and 0.65 to 1.1 for eight in ten. About a quarter of those were measured as diffusivities, which we multiplied by our own heat capacities. For 19 oxide and nitride films the median was 0.8 too, but that range was 0.5 to 1.6, and it predicted the changes between one laboratory's films no better than assuming none. In–Zn and In–Ga–Zn oxides read 0.45 to 0.75, and no oxide of Hf or Zr could be checked. Other temperatures are nearly unchecked, and the cold values can be much lower still, as Si₃N₄'s was at 100 K.", "at_300_k_w_per_m_k": 1.05, "along_x_y_and_z_at_300_k_w_per_m_k": [1.02, 0.997, 1.13], "by_temperature_w_per_m_k": {"100 K": 0.436, "150 K": 0.658, "200 K": 0.827, "250 K": 0.954, "300 K": 1.05, "400 K": 1.17, "500 K": 1.24, "600 K": 1.28}}, "dielectric_response": {"method": "Perturbation theory in r²SCAN+rVV10 by our DFT code, on a shifted 2×2×2 mesh, with the ions' part from the harmonic modes at Γ. One soft mode can dominate that part in a cell.", "known_error": "These weren't themselves checked against measurements. In 356 oxide cells both constants were a median 2% above those of a method in VASP, whose static constant erred by about 25% against measured oxides. That one was 1.6 to 1.8 times too high for five of nine films with much La or Zr, and only 0.4 to 0.6 of the four highest measured constants, those of Nb₂O₅, SrTa₂O₆, LaLuO₃ and a bismuth borate.", "electronic_dielectric_constant": 3.3, "static_dielectric_constant": 11.0, "mean_born_charges_e": {"Al": 2.81, "Ba": 2.71, "O": -2.01, "Ti": 4.24}}, "run_times": ["r²SCAN+rVV10 relaxation, perturbation theory with a field and Allen–Feldman sums in our DFT code (99 atoms): 449 s on 16 vCPUs (AMD EPYC)."]}